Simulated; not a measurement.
{"material": "ZrSSe (Se–Zr–S from the bottom) on GaSe, parallel", "series": ["One layer on GaSe, parallel, on a common lattice: the upper layer changes", "ZrSSe (Se–Zr–S from the bottom) on one layer, parallel, on a common lattice: the lower layer changes"], "method": "Plane-wave PAW DFT in VASP, with static nuclei and a dipole correction, for a free-standing stack. It's relaxed in r²SCAN+rVV10 at 480 eV and 12×12 k-points, and again in each of rev-vdW-DF2, optB86b-vdW and LDA, on that method's own lattice. The layers are strained to one lattice, at which their tensions cancel, so there is no moiré. HSE06-D3(BJ) gives single points on the r²SCAN+rVV10 structures, at 350 eV and 9×9 k-points. Levels are generalised Kohn–Sham ones, on the mesh and the lines of symmetry, or for HSE06 on its mesh and at the main method's edges and valleys. Spin–orbit coupling is left out unless it's named, and starts with spin were tried in r²SCAN+rVV10. Each layer's type of structure is assumed, and it may never have been made in that form. The whole upper layer is shifted along the cell's long diagonal, and at each shift only its mean place in the plane is held. Each stacking keeps its symmetry, which in the hollows is threefold. Barriers and stresses are read from a Fourier series through those energies and slopes. Real bilayers switch by moving their walls, so the barrier gives no coercive field. The FFT grids are set by hand, so that compared runs share them, and VASP warns wherever one is under its accurate size.", "definitions": "In the eclipsed stacking the facing anions lie over each other, and the hollow ones are a third and two thirds of the cell's long diagonal from it. A stacking's letters are its planes' sites from the bottom, with capitals for the anions and a space between layers. Two layers are parallel if the sites run the same way from the first plane of each to its second. The binding energy is against the layers alone on the same lattice, per area of one interface, and a spacing is between the facing planes of atoms. The potential's step is the electrostatic potential in the vacuum above less that below, and so is positive where the dipole points up. An electron's vacuum level is that much higher below than above. The polarisation is the dipole per area, which is ε₀ times the step. The moved electrons are those that cross the middle of a gap as the layers are put together.", "known_errors": ["Against measurements, r²SCAN+rVV10's mean absolute error, as a share of their mean, is 16% for the steps of BN's and four dichalcogenides' parallel stacks of 2 to 6 layers (chiefly Wang et al., arXiv:2108.07659, and Cao et al., arXiv:2407.20303; 14 values, mostly too low; 18% in changes between like cases, with 13 of 16 the right way; mark met); 2.8% for a BN bilayer's steps up to 1.7 GPa (arXiv:2609.30491; 5 values, mostly too high; 13% in changes between like cases, with 10 of 10 the right way; mark met); 6% for the splittings at K between the layers of WSe₂ (2 values; 36% in changes between like cases, with 1 of 1 the right way; mark met); 7% for bilayers' shear modes (10 values, mostly too low; 29% in changes between like cases, with 4 of 4 the right way; mark met); 6% for their breathing modes (7 values, mostly too low; 48% in changes between like cases, with 5 of 5 the right way; mark met); 51% for a shear wall's width in WS₂ (Weston et al., arXiv:1911.12664, who don't define it; 1 value, too high; mark missed); 0.3% for hexagonal layers' lattice constants, against their bulk crystals' (11 values, mostly too high; 2.2% in changes between like cases, with 53 of 53 the right way; mark met); 1.6% for the distances between layers' middles, against their bulk crystals' (13 values, mostly too high; 3.4% in changes between like cases, with 67 of 67 the right way; mark met). The marks are our own, and were set beforehand.", "Barriers and binding energies weren't checked against measurements. In an early sample of these bilayers, the bridge's energy differs from the RPA's by 6% (40 cases, and 30% at worst) in r²SCAN+rVV10, and by 77% (40 cases, mostly above, and 124% at worst) in HSE06-D3(BJ). Neither the RPA nor HSE06-D3(BJ) has its own spacings, on which that energy depends steeply.", "The LDA has no long-range dispersion. Its binding energies in an early sample of bilayers differ from r²SCAN+rVV10's by 34% (144 cases, mostly below, and 50% at worst).", "In an early sample, Quantum ESPRESSO differs from VASP by 7% (47 cases, mostly below, and at worst −9.9 against +1.9 mV) in the step, and 11% (56 cases, mostly below, and 18% at worst) in the bridge's energy. Each such percentage is the sum of the differences' sizes over the sum of the values'. A later case can differ by more than the sample's worst.", "A Janus layer's own step differs between the codes through Quantum ESPRESSO's potentials, which were made for PBE. In one MoSSe layer its step is 11% under VASP's with PseudoDojo's and 5% over with SG15's, while harder potentials move VASP's by under 2%.", "Band edges and gaps weren't checked against measurements. These methods' gaps, HSE06's included, are usually under a free layer's quasiparticle gap."], "layers_from_the_bottom": [{"layer": "GaSe", "structure": "of GaSe's type", "r²SCAN+rVV10": {"own_lattice_constant_A": 3.751, "strain_percent": -0.22, "size_of_its_own_step_V": 0.0}}, {"layer": "ZrSSe (Se–Zr–S from the bottom)", "structure": "octahedral (T)", "r²SCAN+rVV10": {"own_lattice_constant_A": 3.733, "strain_percent": 0.25, "size_of_its_own_step_V": 0.076}}], "symmetry": "The two hollow stackings aren't related by symmetry, so they can differ in energy, and their dipoles needn't be opposite.", "lattice_constant_A": {"r²SCAN+rVV10": 3.742, "rev-vdW-DF2": 3.748, "optB86b-vdW": 3.741, "LDA": 3.683}, "binding_energy_in_the_lower_hollow_meV_per_A2": {"r²SCAN+rVV10": 16.29, "LDA": 11.78}, "stackings": {"first hollow": {"sites": "AbbA BcA", "spacing_A": {"r²SCAN+rVV10": 3.196, "rev-vdW-DF2": 3.101, "optB86b-vdW": 3.103, "LDA": 2.954}, "potential's_step_mV": {"r²SCAN+rVV10": -24.0, "rev-vdW-DF2": -63.0, "optB86b-vdW": -70.3, "LDA": -89.8, "HSE06-D3(BJ)": 4.0}, "upward_force_left_on_the_upper_layer_eV_per_A_per_cell": {"HSE06-D3(BJ)": -0.106}, "electrons_moved_up_1e12_per_cm2": {"r²SCAN+rVV10": [2.56]}, "shear_mode_of_rigid_layers_per_cm": {"r²SCAN+rVV10": 15.5, "optB86b-vdW": 16.0, "LDA": 17.6}, "breathing_mode_of_rigid_layers_per_cm": {"r²SCAN+rVV10": 29.9, "rev-vdW-DF2": 31.0, "optB86b-vdW": 31.0, "LDA": 33.6}, "gap_eV": {"r²SCAN+rVV10": 0.811, "rev-vdW-DF2": 0.615, "rev-vdW-DF2 with spin–orbit coupling": 0.57, "optB86b-vdW": 0.622, "LDA": 0.484, "HSE06": 1.22}, "valence_and_conduction_edges_against_the_vacuum_above_eV": {"r²SCAN+rVV10": [-5.949, -5.138], "rev-vdW-DF2": [-5.923, -5.308], "rev-vdW-DF2 with spin–orbit coupling": [-5.878, -5.308], "optB86b-vdW": [-5.899, -5.277], "LDA": [-5.875, -5.391], "HSE06": [-6.178, -4.958]}, "their_places": {"r²SCAN+rVV10": ["0.18 of the way from Γ to K, with 86% and 14% on the layers from the bottom", "M, with 0% and 100% on the layers from the bottom"], "rev-vdW-DF2 with spin–orbit coupling": ["0.14 of the way from Γ to K, with 80% and 20% on the layers from the bottom", "M, with 0% and 100% on the layers from the bottom"], "HSE06": ["0.18 of the way from Γ to K, with 86% and 14% on the layers from the bottom", "M, with 0% and 100% on the layers from the bottom"]}}, "second hollow": {"sites": "AbbA CaB", "energy_over_the_first_hollow_meV_per_cell": {"r²SCAN+rVV10": 12.27, "LDA": 21.18, "HSE06-D3(BJ)": 17.14}, "spacing_A": {"r²SCAN+rVV10": 3.267, "rev-vdW-DF2": 3.181, "optB86b-vdW": 3.182, "LDA": 3.046}, "potential's_step_mV": {"r²SCAN+rVV10": 71.1, "rev-vdW-DF2": 56.0, "optB86b-vdW": 48.4, "LDA": 70.9, "HSE06-D3(BJ)": 86.3}, "upward_force_left_on_the_upper_layer_eV_per_A_per_cell": {"HSE06-D3(BJ)": -0.103}, "electrons_moved_up_1e12_per_cm2": {"r²SCAN+rVV10": [0.08]}, "shear_mode_of_rigid_layers_per_cm": {"r²SCAN+rVV10": 12.3, "optB86b-vdW": 12.5, "LDA": 12.4}, "breathing_mode_of_rigid_layers_per_cm": {"r²SCAN+rVV10": 28.3, "rev-vdW-DF2": 28.9, "optB86b-vdW": 29.0, "LDA": 30.2}, "gap_eV": {"r²SCAN+rVV10": 0.748, "rev-vdW-DF2": 0.542, "rev-vdW-DF2 with spin–orbit coupling": 0.503, "optB86b-vdW": 0.548, "LDA": 0.396, "HSE06": 1.17}, "valence_and_conduction_edges_against_the_vacuum_above_eV": {"r²SCAN+rVV10": [-5.877, -5.13], "rev-vdW-DF2": [-5.838, -5.296], "rev-vdW-DF2 with spin–orbit coupling": [-5.8, -5.297], "optB86b-vdW": [-5.814, -5.266], "LDA": [-5.768, -5.372], "HSE06": [-6.12, -4.949]}, "their_places": {"r²SCAN+rVV10": ["0.18 of the way from Γ to K, with 88% and 12% on the layers from the bottom", "M, with 0% and 100% on the layers from the bottom"], "rev-vdW-DF2 with spin–orbit coupling": ["0.14 of the way from Γ to K, with 83% and 17% on the layers from the bottom", "M, with 1% and 99% on the layers from the bottom"], "HSE06": ["0.18 of the way from Γ to K, with 88% and 12% on the layers from the bottom", "M, with 0% and 100% on the layers from the bottom"]}}, "bridge": {"sites": "midway between the hollows", "energy_over_the_first_hollow_meV_per_cell": {"r²SCAN+rVV10": 19.48, "LDA": 25.03, "HSE06-D3(BJ)": 29.51}, "spacing_A": {"r²SCAN+rVV10": 3.328, "LDA": 3.105}, "potential's_step_mV": {"r²SCAN+rVV10": 2.2, "LDA": -44.7, "HSE06-D3(BJ)": 25.8}, "upward_force_left_on_the_upper_layer_eV_per_A_per_cell": {"HSE06-D3(BJ)": -0.101}}, "eclipsed": {"sites": "AbbA AbC", "energy_over_the_first_hollow_meV_per_cell": {"r²SCAN+rVV10": 73.81, "LDA": 73.33, "HSE06-D3(BJ)": 117.04}, "spacing_A": {"r²SCAN+rVV10": 3.81, "rev-vdW-DF2": 3.718, "optB86b-vdW": 3.714, "LDA": 3.624}, "potential's_step_mV": {"r²SCAN+rVV10": -63.8, "rev-vdW-DF2": -110.9, "optB86b-vdW": -116.6, "LDA": -144.0, "HSE06-D3(BJ)": -35.4}, "upward_force_left_on_the_upper_layer_eV_per_A_per_cell": {"HSE06-D3(BJ)": -0.089}}}, "sliding_between_the_hollows": {"change_in_the_step_from_the_first_to_the_second_mV": {"r²SCAN+rVV10": 95.1, "rev-vdW-DF2": 119.0, "optB86b-vdW": 118.7, "LDA": 160.7, "HSE06-D3(BJ)": 82.4}, "half_the_change_in_polarisation_pC_per_m": {"r²SCAN+rVV10": 0.421, "rev-vdW-DF2": 0.527, "optB86b-vdW": 0.526, "LDA": 0.711, "HSE06-D3(BJ)": 0.365}, "methods_agree_on_that_change's_sign": "yes", "methods_agree_on_the_lower_hollow": "yes", "barrier_from_the_lower_hollow_meV_per_cell": {"r²SCAN+rVV10": 20.08, "LDA": 26.86}, "barrier_from_the_lower_hollow_meV_per_A2": {"r²SCAN+rVV10": 1.656, "LDA": 2.286}, "barrier_from_the_higher_hollow_meV_per_cell": {"r²SCAN+rVV10": 7.82, "LDA": 5.68}, "largest_shear_stress_out_of_the_lower_hollow_MPa": {"r²SCAN+rVV10": 346.0, "LDA": 448.0}}, "r²SCAN+rVV10_along_the_long_diagonal": {"shift_from_the_eclipsed_stacking_A": [0.0, 1.08, 2.161, 2.701, 3.241, 3.781, 4.321, 5.402], "energy_meV_per_cell": [73.81, 46.5, 0.0, 9.68, 19.48, 17.66, 12.27, 48.63], "spacing_A": [3.81, 3.546, 3.196, 3.261, 3.328, 3.306, 3.267, 3.566], "potential's_step_mV": [-63.8, -51.0, -24.0, -21.0, 2.2, 43.9, 71.1, -29.9]}, "r²SCAN+rVV10_structure_in_the_first_hollow": {"cell_A": [[3.2411, -1.8713, 0.0], [3.2411, 1.8713, 0.0], [0.0, 0.0, 25.0]], "fractional_positions": {"Se": "0.0000 0.0000 0.2812; 0.0000 0.0000 0.4718; 0.3333 0.3333 0.5996", "Ga": "0.3333 0.3333 0.3278; 0.3333 0.3333 0.4251", "Zr": "0.6667 0.6667 0.6643", "S": "0.0000 0.0000 0.7197"}}, "run_times": ["r²SCAN+rVV10 relaxation in VASP, 10 runs (3 to 4 atoms): 57 to 407 s each on 8 vCPUs (AMD EPYC, Intel Xeon).", "r²SCAN+rVV10 relaxation in VASP, 10 runs (4 to 7 atoms): 359 to 1,187 s each on 16 vCPUs (AMD EPYC).", "r²SCAN+rVV10 single point and bands in VASP, 2 runs (7 atoms): 225 to 236 s each on 32 vCPUs (AMD EPYC, Intel Xeon).", "r²SCAN+rVV10 single points in VASP, 2 runs (7 atoms): 834 to 903 s each on 16 vCPUs (AMD EPYC).", "rev-vdW-DF2 relaxation in VASP, 13 runs (3 to 7 atoms): 46 to 392 s each on 8 vCPUs (AMD EPYC, Intel Xeon).", "rev-vdW-DF2 relaxation in VASP, 5 runs (7 atoms): 255 to 610 s each on 16 vCPUs (AMD EPYC, Intel Xeon).", "rev-vdW-DF2 single point and bands in VASP, 2 runs (7 atoms): 210 to 277 s each on 16 vCPUs (Intel Xeon).", "rev-vdW-DF2 single point and bands with spin–orbit coupling in VASP, 2 runs (7 atoms): 897 to 969 s each on 32 vCPUs (AMD EPYC).", "rev-vdW-DF2 single points in VASP, 2 runs (7 atoms): 487 to 670 s each on 8 vCPUs (AMD EPYC).", "optB86b-vdW relaxation in VASP, 13 runs (3 to 7 atoms): 59 to 359 s each on 8 vCPUs (AMD EPYC, Intel Xeon).", "optB86b-vdW relaxation in VASP, 5 runs (7 atoms): 267 to 681 s each on 16 vCPUs (AMD EPYC).", "optB86b-vdW single point and bands in VASP, 2 runs (7 atoms): 210 to 428 s each on 16 vCPUs (AMD EPYC, Intel Xeon).", "optB86b-vdW single points in VASP, 2 runs (7 atoms): 625 to 1,610 s each on 8 vCPUs (AMD EPYC).", "LDA relaxation in VASP, 13 runs (3 to 7 atoms): 32 to 302 s each on 8 vCPUs (AMD EPYC, Intel Xeon).", "LDA relaxation in VASP, 5 runs (7 atoms): 464 to 857 s each on 16 vCPUs (AMD EPYC).", "LDA single point and bands in VASP, 2 runs (7 atoms): 192 to 243 s each on 16 vCPUs (AMD EPYC, Intel Xeon).", "LDA single points in VASP, 2 runs (7 atoms): 353 to 1,252 s each on 8 vCPUs (AMD EPYC).", "HSE06-D3(BJ) single point in VASP, 4 runs (7 atoms): 1,436 to 3,525 s each on 32 vCPUs (AMD EPYC, Intel Xeon).", "r²SCAN+rVV10 single points with spin in VASP, 2 runs (7 atoms): 408 to 914 s each on 16 vCPUs (AMD EPYC).", "r²SCAN+rVV10 single points of the layers, together and alone, in VASP, 2 runs (7 atoms): 363 to 370 s each on 16 vCPUs (AMD EPYC, Intel Xeon).", "r²SCAN+rVV10 relaxation in VASP (7 atoms): 786 s on 32 vCPUs (Intel Xeon)."]}